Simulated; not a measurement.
{"formula": "KCaInCl6", "space_group": "P-31c", "property": "spin–orbit splittings at the band edges", "method": {"name": "r²SCAN with spin–orbit coupling", "program": "dft", "known_error": "In our tests on 11 semiconductors with no atom heavier than tellurium, r²SCAN's split-off energies were typically 5% under the measured ones (in Carrier and Wei, arXiv:cond-mat/0403409), while its gaps are usually too narrow, and its spin splittings have had only one test against measurement (Sakano et al., arXiv:1205.3005)."}, "notes": ["The bands, and so the gap, were made self-consistent with spin–orbit coupling, with no atom moved.", "The crystal has an inversion, which with time reversal keeps every level twofold, so no band's spins are split.", "Coordinates of k are in the reciprocal axes of the conventional cell.", "The remaining notes are on the crystal's structure and ground state.", "The gap of a halide in r²SCAN+rVV10 is typically 25 to 35% too narrow, by our tests."], "values": {"r²SCAN_gap_without_the_coupling_eV": 4.53, "r²SCAN_gap_with_the_coupling_eV": 4.53, "valence_top_at": "near k = (0.42, 0, 0)", "conduction_bottom_at": "Γ", "valence_spin_splitting_meV": 0, "valence_spin_splitting_coefficient_α_eV_Å": 0, "conduction_spin_splitting_meV": 0, "conduction_spin_splitting_coefficient_α_eV_Å": 0}, "structure": {"cell": {"a": 6.865, "c": 12.956}, "sites": [["K", "2b", 0, 0, 0], ["Ca", "2c", "1/3", "2/3", 0.25], ["In", "2d", "2/3", "1/3", 0.25], ["Cl", "12i", 0.0219, 0.379, 0.6365]], "relaxed_in": "r²SCAN+rVV10", "starting_structure": "a calculated one from the Alexandria database"}, "ground_state": {"method": "r²SCAN+rVV10", "program": "dft", "energy_above_hull_meV_per_atom": 9, "magnetic_order": "none"}, "notes_on_the_results": {"notes": ["Without the coupling, neither edge is a threefold level that lies clear of the other bands, so no split-off energy is given."]}, "run_times": {"this_property": ["r²SCAN single point, 2 runs (18 atoms): 19 s (32 k-points) and 27 s (75 k-points) on 4 vCPUs (Intel Xeon).", "r²SCAN single point with band energies (18 atoms, 32 k-points, bands at 25 k-points): 9 s on 16 vCPUs (AMD EPYC).", "r²SCAN single point with band energies (18 atoms, 32 k-points, bands at 9 k-points): 19 s on 4 vCPUs (Intel Xeon).", "r²SCAN+SOC single point with band energies (18 atoms, 32 k-points, with a search for the band edges over many further k-points): 33 s on 16 vCPUs (AMD EPYC).", "Together these used 16 vCPU-minutes."]}}